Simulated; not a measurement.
{"formula": "Rb3K4O2I3", "space_group": "Immm", "property": "refractive index and optical absorption", "method": {"name": "r²SCAN+rVV10 by independent particles, moved to HSE06's gap, without excitons, local fields, phonons or spin–orbit coupling", "program": "dft", "known_error": "In our tests on 54 crystals with direct gaps over 1.2 eV, it missed the refractive index measured below the gap by 3% on average, while Abbe numbers were about a quarter too high, and absorption near the edge was often only half the measured."}, "notes": ["If p, d or f levels of I form a band edge, spin–orbit coupling mixes them, which can brighten a weak or forbidden transition, though not one that parity forbids, and can shrink the spread between polarisations.", "The onsets share the error of HSE06's gap. In our tests on 150 semiconductors to which it gave 1 to 4 eV, HSE06 missed the measured gap by 0.3 eV on average, and was up to about 1 eV too narrow in ionic ones.", "The remaining notes are on the crystal's structure and ground state.", "The gap in r²SCAN+rVV10 is typically 20 to 30% too narrow, by our tests."], "caution": "Some of these results are doubtful; see the notes after them.", "structure": {"cell": {"a": 5.248, "b": 5.478, "c": 28.372}, "sites": [["Rb", "2a", 0, 0, 0], ["Rb", "4j", 0.5, 0, 0.4047], ["K", "4i", 0, 0, 0.1882], ["K", "4j", 0.5, 0, 0.098], ["O", "4i", 0, 0, 0.0988], ["I", "2c", 0.5, 0.5, 0], ["I", "4i", 0, 0, 0.313]], "relaxed_in": "r²SCAN+rVV10", "starting_structure": "a calculated one from the Alexandria database"}, "values": {"refractive_index_at_long_wavelengths": 1.71, "electronic_permittivity": 2.94, "refractive_index_at_589_nm": 1.79, "refractive_index_at_589_nm_by_polarisation": {"along a": 1.76, "along b": 1.82, "along c": 1.78}, "birefringence_at_long_wavelengths": 0.018, "birefringence_at_589_nm": 0.057, "abbe_number": null, "onset_of_direct_absorption_at_1_per_μm_eV": 2.42, "onset_above_band_gap_eV": 0.34, "onset_of_direct_absorption_at_10_per_μm_eV": 4.83, "direct_absorption_at_589_nm_per_μm": 0.16, "efficiency_of_an_ideal_solar_cell_0.5_μm_thick_by_direct_absorption_percent": 12.8}, "ground_state": {"method": "r²SCAN+rVV10", "program": "dft", "energy_above_hull_meV_per_atom": 26, "magnetic_order": "none"}, "notes_on_the_results": {"notes": ["Every transition is moved up by 0.80 eV, which makes the least direct gap 2.09 eV, as in HSE06. That is also its band gap.", "The transition across r²SCAN+rVV10's least direct gap, at Γ, is weak: its Kane energy 2|p|²/m is 0.17 eV, as a mean over polarisations (0.00 along a, 0.52 along b and 0.00 along c). No transition at that point up to 3.0 eV higher has a mean Kane energy of 1 eV.", "Direct absorption that is under 1 per μm, but can still matter in a thick piece, begins at the least direct gap of 2.09 eV.", "Some polarisation reaches 1 per μm at 2.17 eV, and at 2.46 eV all of them do, a spread of 0.30 eV. By axis, it is first reached at 2.39 eV along a, 2.17 eV along b and 2.46 eV along c.", "Up to 9 eV, the mean ε₂, smoothed by 0.1 eV, has peaks of 0.94 at 5.0 eV, 4.2 at 7.6 eV and 4.3 at 8.5 eV.", "Light of 589 nm lies above the direct gap, so the index there is the real part of a complex one, which we haven't tested and which can change fast with the wavelength. The mean index rises by 0.0358 from 656 to 486 nm, for an Abbe number of 22.0, which doesn't count, since the crystal absorbs at or near those wavelengths.", "Sunlight (AM1.5G) offers 12.8 mA/cm² above the band gap of 2.09 eV, of which a film 500 nm thick on a mirror, with no reflection at its front, absorbs 7.8. With only the radiative loss of a perfect absorber with that gap, a film's efficiency would be 12.8%."]}, "run_times": {"this_property": ["HSE06 single point with band energies (12 atoms, 35 k-points, bands at 3 k-points): 28 s on 16 vCPUs (Intel Xeon).", "r²SCAN+rVV10 single point with independent-particle optics (12 atoms, 49 k-points, 133 bands, k·p interpolation between the k-points): 2.4 min on 4 vCPUs (Intel Xeon).", "r²SCAN+rVV10 single point with independent-particle optics (12 atoms, 49 k-points, 1 k-point for the optics, 21 empty bands): 51 s on 4 vCPUs (Intel Xeon).", "Together these used 21 vCPU-minutes."]}}